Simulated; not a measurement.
{"material": "SnS₂ on ZrS₂, parallel", "series": ["One layer on ZrS₂, parallel, on a common lattice: the upper layer changes", "SnS₂ on one layer, parallel, on a common lattice: the lower layer changes"], "method": "Plane-wave PAW DFT in VASP, with static nuclei and a dipole correction, for a free-standing stack. It's relaxed in r²SCAN+rVV10 at 380 eV and 12×12 k-points, and again in each of rev-vdW-DF2, optB86b-vdW and LDA, on that method's own lattice. The layers are strained to one lattice, at which their tensions cancel, so there is no moiré. HSE06-D3(BJ) gives single points on the r²SCAN+rVV10 structures, at 350 eV and 9×9 k-points. Levels are generalised Kohn–Sham ones, on the mesh and the lines of symmetry, or for HSE06 on its mesh and at the main method's edges and valleys. Spin–orbit coupling is left out unless it's named, and starts with spin were tried in r²SCAN+rVV10. Each layer's type of structure is assumed, and it may never have been made in that form. The whole upper layer is shifted along the cell's long diagonal, and at each shift only its mean place in the plane is held. Each stacking keeps its symmetry, which in the hollows is threefold. Barriers and stresses are read from a Fourier series through those energies and slopes. Real bilayers switch by moving their walls, so the barrier gives no coercive field. The FFT grids are set by hand, so that compared runs share them, and VASP warns wherever one is under its accurate size.", "definitions": "In the eclipsed stacking the facing anions lie over each other, and the hollow ones are a third and two thirds of the cell's long diagonal from it. A stacking's letters are its planes' sites from the bottom, with capitals for the anions and a space between layers. Two layers are parallel if the sites run the same way from the first plane of each to its second. The binding energy is against the layers alone on the same lattice, per area of one interface, and a spacing is between the facing planes of atoms. The potential's step is the electrostatic potential in the vacuum above less that below, and so is positive where the dipole points up. An electron's vacuum level is that much higher below than above. The polarisation is the dipole per area, which is ε₀ times the step. The moved electrons are those that cross the middle of a gap as the layers are put together.", "known_errors": ["Against measurements, r²SCAN+rVV10's mean absolute error, as a share of their mean, is 16% for the steps of BN's and four dichalcogenides' parallel stacks of 2 to 6 layers (chiefly Wang et al., arXiv:2108.07659, and Cao et al., arXiv:2407.20303; 14 values, mostly too low; 18% in changes between like cases, with 13 of 16 the right way; mark met); 2.8% for a BN bilayer's steps up to 1.7 GPa (arXiv:2609.30491; 5 values, mostly too high; 13% in changes between like cases, with 10 of 10 the right way; mark met); 6% for the splittings at K between the layers of WSe₂ (2 values; 36% in changes between like cases, with 1 of 1 the right way; mark met); 7% for bilayers' shear modes (10 values, mostly too low; 29% in changes between like cases, with 4 of 4 the right way; mark met); 6% for their breathing modes (7 values, mostly too low; 48% in changes between like cases, with 5 of 5 the right way; mark met); 51% for a shear wall's width in WS₂ (Weston et al., arXiv:1911.12664, who don't define it; 1 value, too high; mark missed); 0.3% for hexagonal layers' lattice constants, against their bulk crystals' (11 values, mostly too high; 2.2% in changes between like cases, with 53 of 53 the right way; mark met); 1.6% for the distances between layers' middles, against their bulk crystals' (13 values, mostly too high; 3.4% in changes between like cases, with 67 of 67 the right way; mark met). The marks are our own, and were set beforehand.", "Barriers and binding energies weren't checked against measurements. In an early sample of these bilayers, the bridge's energy differs from the RPA's by 6% (40 cases, and 30% at worst) in r²SCAN+rVV10, and by 77% (40 cases, mostly above, and 124% at worst) in HSE06-D3(BJ). Neither the RPA nor HSE06-D3(BJ) has its own spacings, on which that energy depends steeply.", "The LDA has no long-range dispersion. Its binding energies in an early sample of bilayers differ from r²SCAN+rVV10's by 34% (144 cases, mostly below, and 50% at worst).", "In an early sample, Quantum ESPRESSO differs from VASP by 7% (47 cases, mostly below, and at worst −9.9 against +1.9 mV) in the step, and 11% (56 cases, mostly below, and 18% at worst) in the bridge's energy. Each such percentage is the sum of the differences' sizes over the sum of the values'. A later case can differ by more than the sample's worst.", "A Janus layer's own step differs between the codes through Quantum ESPRESSO's potentials, which were made for PBE. In one MoSSe layer its step is 11% under VASP's with PseudoDojo's and 5% over with SG15's, while harder potentials move VASP's by under 2%.", "Band edges and gaps weren't checked against measurements. These methods' gaps, HSE06's included, are usually under a free layer's quasiparticle gap."], "layers_from_the_bottom": [{"layer": "ZrS₂", "structure": "octahedral (T)", "r²SCAN+rVV10": {"own_lattice_constant_A": 3.677, "strain_percent": -0.3, "size_of_its_own_step_V": 0.0}}, {"layer": "SnS₂", "structure": "octahedral (T)", "r²SCAN+rVV10": {"own_lattice_constant_A": 3.655, "strain_percent": 0.29, "size_of_its_own_step_V": 0.0}}], "symmetry": "The two hollow stackings aren't related by symmetry, so they can differ in energy, and their dipoles needn't be opposite.", "lattice_constant_A": {"r²SCAN+rVV10": 3.666, "rev-vdW-DF2": 3.667, "optB86b-vdW": 3.662, "LDA": 3.613}, "binding_energy_in_the_lower_hollow_meV_per_A2": {"r²SCAN+rVV10": 16.36, "LDA": 12.17}, "stackings": {"first hollow": {"sites": "AbC AbC", "spacing_A": {"r²SCAN+rVV10": 3.012, "rev-vdW-DF2": 2.91, "optB86b-vdW": 2.922, "LDA": 2.753}, "potential's_step_mV": {"r²SCAN+rVV10": -9.3, "rev-vdW-DF2": -38.8, "optB86b-vdW": -30.1, "LDA": -39.4, "HSE06-D3(BJ)": -19.5}, "upward_force_left_on_the_upper_layer_eV_per_A_per_cell": {"HSE06-D3(BJ)": -0.096}, "electrons_moved_up_1e12_per_cm2": {"r²SCAN+rVV10": [0.66]}, "shear_mode_of_rigid_layers_per_cm": {"r²SCAN+rVV10": 19.6, "rev-vdW-DF2": 20.6, "optB86b-vdW": 20.3, "LDA": 22.2}, "breathing_mode_of_rigid_layers_per_cm": {"r²SCAN+rVV10": 36.0, "rev-vdW-DF2": 37.3, "optB86b-vdW": 36.9, "LDA": 40.3}, "gap_eV": {"r²SCAN+rVV10": 1.431, "rev-vdW-DF2": 1.049, "rev-vdW-DF2 with spin–orbit coupling": 1.006, "optB86b-vdW": 1.051, "LDA": 0.879, "HSE06": 1.926}, "valence_and_conduction_edges_against_the_vacuum_above_eV": {"r²SCAN+rVV10": [-6.811, -5.38], "rev-vdW-DF2": [-6.662, -5.613], "rev-vdW-DF2 with spin–orbit coupling": [-6.618, -5.612], "optB86b-vdW": [-6.614, -5.563], "LDA": [-6.566, -5.687], "HSE06": [-7.119, -5.193]}, "their_places": {"r²SCAN+rVV10": ["Γ, with 99% and 1% on the layers from the bottom", "M, with 78% and 22% on the layers from the bottom"], "rev-vdW-DF2 with spin–orbit coupling": ["Γ, with 99% and 1% on the layers from the bottom", "M, with 71% and 29% on the layers from the bottom"], "HSE06": ["Γ, with 99% and 1% on the layers from the bottom", "M, with 81% and 19% on the layers from the bottom"]}}, "second hollow": {"sites": "AbC BcA", "energy_over_the_first_hollow_meV_per_cell": {"r²SCAN+rVV10": 13.13, "optB86b-vdW": 18.27, "LDA": 26.8, "HSE06-D3(BJ)": 21.95}, "spacing_A": {"r²SCAN+rVV10": 3.11, "rev-vdW-DF2": 3.027, "optB86b-vdW": 3.035, "LDA": 2.903}, "potential's_step_mV": {"r²SCAN+rVV10": -41.1, "rev-vdW-DF2": -71.4, "optB86b-vdW": -65.4, "LDA": -86.7, "HSE06-D3(BJ)": -40.6}, "upward_force_left_on_the_upper_layer_eV_per_A_per_cell": {"HSE06-D3(BJ)": -0.091}, "electrons_moved_up_1e12_per_cm2": {"r²SCAN+rVV10": [1.18]}, "shear_mode_of_rigid_layers_per_cm": {"r²SCAN+rVV10": 15.1, "rev-vdW-DF2": 14.7, "optB86b-vdW": 14.8, "LDA": 13.9}, "breathing_mode_of_rigid_layers_per_cm": {"r²SCAN+rVV10": 35.1, "rev-vdW-DF2": 36.0, "optB86b-vdW": 35.8, "LDA": 36.9}, "gap_eV": {"r²SCAN+rVV10": 1.421, "rev-vdW-DF2": 1.038, "rev-vdW-DF2 with spin–orbit coupling": 0.996, "optB86b-vdW": 1.042, "LDA": 0.874, "HSE06": 1.918}, "valence_and_conduction_edges_against_the_vacuum_above_eV": {"r²SCAN+rVV10": [-6.828, -5.407], "rev-vdW-DF2": [-6.676, -5.638], "rev-vdW-DF2 with spin–orbit coupling": [-6.633, -5.637], "optB86b-vdW": [-6.631, -5.589], "LDA": [-6.586, -5.712], "HSE06": [-7.127, -5.209]}, "their_places": {"r²SCAN+rVV10": ["Γ, with 99% and 1% on the layers from the bottom", "M, with 77% and 23% on the layers from the bottom"], "rev-vdW-DF2 with spin–orbit coupling": ["Γ, with 99% and 1% on the layers from the bottom", "M, with 68% and 32% on the layers from the bottom"], "HSE06": ["Γ, with 99% and 1% on the layers from the bottom", "M, with 80% and 20% on the layers from the bottom"]}}, "bridge": {"sites": "midway between the hollows", "energy_over_the_first_hollow_meV_per_cell": {"r²SCAN+rVV10": 20.33, "LDA": 27.95, "HSE06-D3(BJ)": 32.33}, "spacing_A": {"r²SCAN+rVV10": 3.164, "LDA": 2.93}, "potential's_step_mV": {"r²SCAN+rVV10": 8.1, "LDA": -2.0, "HSE06-D3(BJ)": -2.2}, "upward_force_left_on_the_upper_layer_eV_per_A_per_cell": {"HSE06-D3(BJ)": -0.091}}, "eclipsed": {"sites": "AbC CaB", "energy_over_the_first_hollow_meV_per_cell": {"r²SCAN+rVV10": 74.42, "optB86b-vdW": 79.22, "LDA": 75.86, "HSE06-D3(BJ)": 115.15}, "spacing_A": {"r²SCAN+rVV10": 3.647, "rev-vdW-DF2": 3.542, "optB86b-vdW": 3.544, "LDA": 3.443}, "potential's_step_mV": {"r²SCAN+rVV10": 101.8, "rev-vdW-DF2": 127.1, "optB86b-vdW": 127.1, "LDA": 179.2, "HSE06-D3(BJ)": 74.9}, "upward_force_left_on_the_upper_layer_eV_per_A_per_cell": {"HSE06-D3(BJ)": -0.077}}}, "sliding_between_the_hollows": {"change_in_the_step_from_the_first_to_the_second_mV": {"r²SCAN+rVV10": -31.8, "rev-vdW-DF2": -32.6, "optB86b-vdW": -35.3, "LDA": -47.3, "HSE06-D3(BJ)": -21.1}, "half_the_change_in_polarisation_pC_per_m": {"r²SCAN+rVV10": 0.141, "rev-vdW-DF2": 0.144, "optB86b-vdW": 0.156, "LDA": 0.209, "HSE06-D3(BJ)": 0.093}, "methods_agree_on_that_change's_sign": "yes", "methods_agree_on_the_lower_hollow": "yes", "barrier_from_the_lower_hollow_meV_per_cell": {"r²SCAN+rVV10": 20.99, "LDA": 30.89}, "barrier_from_the_lower_hollow_meV_per_A2": {"r²SCAN+rVV10": 1.804, "LDA": 2.732}, "barrier_from_the_higher_hollow_meV_per_cell": {"r²SCAN+rVV10": 7.86, "LDA": 4.09}, "largest_shear_stress_out_of_the_lower_hollow_MPa": {"r²SCAN+rVV10": 381.0, "optB86b-vdW": 428.0, "LDA": 522.0}}, "r²SCAN+rVV10_along_the_long_diagonal": {"shift_from_the_eclipsed_stacking_A": [0.0, 1.058, 2.116, 2.646, 3.175, 3.704, 4.233, 5.291], "energy_meV_per_cell": [74.42, 47.63, 0.0, 10.16, 20.33, 18.55, 13.13, 49.64], "spacing_A": [3.647, 3.386, 3.012, 3.085, 3.164, 3.151, 3.11, 3.406], "potential's_step_mV": [101.8, 71.7, -9.3, 5.2, 8.1, -17.9, -41.1, 60.7]}, "r²SCAN+rVV10_structure_in_the_first_hollow": {"cell_A": [[3.1747, -1.8329, 0.0], [3.1747, 1.8329, 0.0], [0.0, 0.0, 24.0]], "fractional_positions": {"S": "0.0000 0.0000 0.3159; 0.6667 0.6667 0.4366; 0.0000 0.0000 0.5621; 0.6667 0.6667 0.6841", "Zr": "0.3333 0.3333 0.3762", "Sn": "0.3333 0.3333 0.6231"}}, "run_times": ["r²SCAN+rVV10 relaxation in VASP, 15 runs (3 to 6 atoms): 51 to 533 s each on 8 vCPUs (AMD EPYC, Intel Xeon).", "r²SCAN+rVV10 relaxation in VASP, 6 runs (6 atoms): 378 to 659 s each on 16 vCPUs (AMD EPYC, Intel Xeon).", "r²SCAN+rVV10 single point and bands in VASP, 2 runs (6 atoms): 119 to 200 s each on 16 vCPUs (AMD EPYC, Intel Xeon).", "r²SCAN+rVV10 single points in VASP, 2 runs (6 atoms): 594 to 637 s each on 8 vCPUs (AMD EPYC, Intel Xeon).", "rev-vdW-DF2 relaxation in VASP, 18 runs (3 to 6 atoms): 22 to 500 s each on 8 vCPUs (AMD EPYC, Intel Xeon).", "rev-vdW-DF2 single point and bands in VASP, 2 runs (6 atoms): 69 to 175 s each on 8 vCPUs (AMD EPYC, Intel Xeon).", "rev-vdW-DF2 single point and bands with spin–orbit coupling in VASP, 2 runs (6 atoms): 330 to 733 s each on 16 vCPUs (AMD EPYC).", "rev-vdW-DF2 single points in VASP, 2 runs (6 atoms): 176 to 375 s each on 8 vCPUs (AMD EPYC, Intel Xeon).", "optB86b-vdW relaxation in VASP, 18 runs (3 to 6 atoms): 22 to 442 s each on 8 vCPUs (AMD EPYC, Intel Xeon).", "optB86b-vdW single point and bands in VASP, 2 runs (6 atoms): 131 to 144 s each on 8 vCPUs (AMD EPYC).", "optB86b-vdW single points in VASP, 2 runs (6 atoms): 253 to 287 s each on 8 vCPUs (AMD EPYC, Intel Xeon).", "LDA relaxation in VASP, 18 runs (3 to 6 atoms): 10 to 638 s each on 8 vCPUs (AMD EPYC, Intel Xeon).", "LDA single point and bands in VASP, 2 runs (6 atoms): 137 to 149 s each on 8 vCPUs (AMD EPYC).", "LDA single points in VASP, 2 runs (6 atoms): 262 to 324 s each on 8 vCPUs (AMD EPYC).", "HSE06-D3(BJ) single point in VASP, 4 runs (6 atoms): 1,264 to 1,653 s each on 32 vCPUs (AMD EPYC, Intel Xeon).", "r²SCAN+rVV10 single points with spin in VASP, 2 runs (6 atoms): 326 to 367 s each on 8 vCPUs (Intel Xeon).", "r²SCAN+rVV10 single points of the layers, together and alone, in VASP, 2 runs (6 atoms): 232 to 288 s each on 8 vCPUs (AMD EPYC)."]}